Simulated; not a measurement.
{"formula": "GeTaSe4", "space_group": "C2/m", "property": "relaxed structure and formation energy", "method": {"name": "r²SCAN+rVV10", "program": "dft", "known_error": "On layered crystals in our tests, it missed measured formation enthalpies by 0.08 eV per atom and volumes by 1.9% on average. Its competing phases and elements may have used any of our builds. Put on one zero, their energies agreed within 0.13 meV per atom in nine of ten, but about one magnetic run in fifty ended in another state."}, "notes": ["A learned potential took the relaxation's first steps, and DFT finished it. No distortion of lower symmetry was looked for, except any that an order of spins or orbitals brings, so the crystal may be unstable against one.", "The values with spin–orbit coupling rest on a further run, with no atom moved. All the others leave it out.", "The hull is built from a list of measured and predicted phases of these elements, in the same method. Most of those were relaxed by a learned potential and then loosely by DFT, which in a few left the potential's cell as it was.", "In our tests the cohesive energies of 22 transition metals missed by 0.4 eV per atom on average, and a compound carries its elements' errors in proportion.", "The states at the Fermi level are averaged over about 0.1 eV.", "A label such as Se1 counts that element's sites, in the structure's order.", "The formation energy is relative to diamond Ge, bcc Ta and trigonal Se.", "Our list of phases has no other structure of this formula, so none was compared."], "values": {"formation_energy_eV_per_atom": -0.561, "energy_above_hull_meV_per_atom": 58, "cohesive_energy_eV_per_atom": 4.43, "band_gap_eV": 0.0, "states_at_fermi_level_per_eV_per_atom": 0.34, "unenhanced_sommerfeld_coefficient_mJ_per_K2_per_mol_of_atoms": 0.79, "density_g_per_cm3": 6.73, "volume_Å3_per_atom": 23.4, "magnetic_order": "none", "formation_energy_with_spin_orbit_eV_per_atom": -0.562, "band_gap_with_spin_orbit_eV": 0.0, "states_at_fermi_level_with_spin_orbit_per_eV_per_atom": 0.34, "dimensions_of_bonding": 2, "is_polar": false, "nearest_neighbours_Å": {"Ta–Se": 2.58, "Ge–Se": 2.6}, "neighbours": {"Ge": "6 Se (4 at 2.60 and 2 at 2.66 Å) [GeSe₆ octahedron, angles 87 to 93°]", "Ta": "6 Se at 2.58 Å [TaSe₆ octahedron]", "Se1": "2 Ta at 2.58 Å and 1 Ge at 2.66 Å", "Se2": "1 Ta at 2.58 Å and 2 Ge at 2.60 Å"}, "shortest_distances_of_other_pairs_Å": {"Ge–Ge": 3.56, "Ta–Ta": 3.56, "Ge–Ta": 3.72}, "lowest_mixture_of_other_formulas": [{"formula": "GeSe2", "space_group": "I-42d", "share_of_atoms": 0.5, "formation_energy_eV_per_atom": -0.301, "structure_is_from": "the Materials Project"}, {"formula": "TaSe2", "space_group": "P6_3/mmc", "share_of_atoms": 0.5, "formation_energy_eV_per_atom": -0.938, "structure_is_from": "the Materials Project"}], "energy_above_that_mixture_meV_per_atom": 58}, "structure": {"cell": {"a": 13.704, "b": 3.56, "c": 6.54, "beta": 118.34}, "sites": [["Ge", "2a", 0, 0, 0], ["Ta", "2d", 0, 0.5, 0.5], ["Se", "4i", 0.1259, 0, 0.4585], ["Se", "4i", 0.3767, 0, 0.0558]], "relaxed_in": "r²SCAN+rVV10", "before_relaxation": {"source": "a calculated one from the Alexandria database", "space_group": "C2/m", "cell": {"a": 14.756, "b": 3.539, "c": 6.658, "beta": 116.61}, "sites": [["Ge", "2a", 0, 0, 0], ["Ta", "2d", 0, 0.5, 0.5], ["Se", "4i", 0.1175, 0, 0.4498], ["Se", "4i", 0.3852, 0, 0.07]]}}, "notes_on_the_results": {"notes": ["Through its 6 Se, Ge shares edges with 2 Ge and 4 Ta. Through its 6 Se, Ta shares edges with 4 Ge and 2 Ta.", "The strongest bonds, judged by their lengths, form layers, and the shortest contact between those is Se–Se at 3.64 Å.", "No lower state came from starting with parallel or opposed spins. The first, coarse run had moments, which died in the relaxation."]}, "run_times": {"relaxation_and_ground_state": ["The learned potential PET-MAD, first guess at the structure, which DFT may not use (6 atoms): 13 s on 4 vCPUs (AMD EPYC).", "r²SCAN+rVV10 single point, 4 runs (6 atoms): from 10 s (240 k-points, light settings) to 11 s (288 k-points, light settings) on 4 vCPUs (AMD EPYC), summing to 43 s.", "r²SCAN+rVV10 single point, 8 runs (spin-polarised, light settings): from 7 s (6 atoms, 240 k-points) to 13 s (12 atoms, 144 k-points) on 16 vCPUs (AMD EPYC), summing to 75 s.", "r²SCAN+rVV10 relaxation, 3 runs (6 atoms): from 17 s (648 k-points, 6 steps) to 28 s (240 k-points, spin-polarised, 11 steps) on 16 vCPUs (AMD EPYC), summing to 71 s.", "r²SCAN+rVV10 single point with band energies (6 atoms, 384 k-points, bands at 414 k-points): 13 s on 16 vCPUs (AMD EPYC).", "r²SCAN+rVV10 single point with density of states (6 atoms, 135 k-points, 1,080-point k-mesh for the density of states): 9 s on 16 vCPUs (AMD EPYC).", "r²SCAN+rVV10+SOC single point with density of states (6 atoms, 135 k-points, 1,080-point k-mesh for the density of states): 19 s on 16 vCPUs (AMD EPYC).", "Together these used 54 vCPU-minutes."]}}